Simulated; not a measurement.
{"formula": "ZnV4(PO4)6", "space_group": "P-1", "property": "band gap and magnetic moments under pressure", "method": {"name": "r²SCAN+U (U = 1 eV on V), from cells of slightly less and more volume with the shape and atoms relaxed, at 0 K", "program": "dft", "known_error": "In our tests of r²SCAN on nine mostly stiff crystals without moments, the gap's dE/d ln V was on average 1.0 eV from the measured one and its dE/dP 7 meV per GPa, though a soft crystal's error per GPa can be many times that, and those tests say nothing of a magnet's slopes."}, "notes": ["The remaining notes are on the crystal's structure and ground state.", "r²SCAN+U can choose the wrong magnetic order, or give one to a crystal that really has none.", "A U can give moments to a compound with one d electron that really has none, as it does the metal SrVO₃, and VO₂, whose ions really pair."], "structure": {"cell": {"a": 6.153, "b": 8.151, "c": 9.34, "alpha": 109.66, "beta": 105.72, "gamma": 101.8}, "sites": [["Zn", "1a", 0, 0, 0], ["V", "2i", 0.058, 0.7163, 0.5216], ["V", "2i", 0.3725, 0.4779, 0.1162], ["P", "2i", 0.1133, 0.6103, 0.8385], ["P", "2i", 0.2082, 0.1615, 0.7559], ["P", "2i", 0.3797, 0.2443, 0.3463], ["O", "2i", 0.0059, 0.1923, 0.6418], ["O", "2i", 0.0789, 0.5453, 0.6525], ["O", "2i", 0.0983, 0.5108, 0.1468], ["O", "2i", 0.1482, 0.8101, 0.9102], ["O", "2i", 0.1956, 0.9627, 0.6966], ["O", "2i", 0.2125, 0.2322, 0.9344], ["O", "2i", 0.2326, 0.2976, 0.4569], ["O", "2i", 0.2522, 0.0544, 0.2146], ["O", "2i", 0.3285, 0.5572, 0.9224], ["O", "2i", 0.3678, 0.7272, 0.5369], ["O", "2i", 0.4191, 0.3852, 0.2728], ["O", "2i", 0.4476, 0.2816, 0.762]], "relaxed_in": "r²SCAN+U (U = 1 eV on V)", "starting_structure": "a calculated one from the Materials Project"}, "values": {"gap_slope_with_pressure_meV_per_GPa": 17.8, "gap_slope_with_log_volume_eV": -1.76, "least_direct_gap_slope_with_log_volume_eV": -1.17, "log_moment_slope_with_log_volume": 0.28, "hydrostatic_bulk_modulus_GPa": 98.8}, "ground_state": {"method": "r²SCAN+U", "program": "dft", "energy_above_hull_meV_per_atom": 34, "band_gap_eV": 1.14, "magnetic_order": "antiferromagnetic"}, "notes_on_the_results": {"notes": ["With 2% less and more volume (steps of 0.02 in ln V), and the shape and atoms relaxed, in the same magnetic order, the pressure changes by +2.08 and −1.87 GPa, which is a bulk modulus of 98.8 GPa. Each 1% of volume changes a by 0.16%, b by 0.56% and c by 0.36%, and the angles too.", "The r²SCAN+U gap changes by +32 meV when squeezed and by −38 meV when stretched, so dE/d ln V is −1.76 eV and dE/dP is 17.8 meV per GPa.", "The least direct gap changes by +21 meV when squeezed and by −25 meV when stretched, so its dE/d ln V is −1.17 eV and its dE/dP is 11.8 meV per GPa.", "The integral of the spin density's size, which is 0.15 μB per atom, changes by −0.56% when squeezed and by +0.56% when stretched, so d ln m/d ln V is 0.28."]}, "run_times": {"this_property": ["r²SCAN+U relaxation in a fixed cell, 9 runs (70 atoms, 48 k-points, spin-polarised): from 2.9 min (4 steps) to 6.5 min (7 steps) on 16 vCPUs (Intel Xeon), summing to 43 min.", "r²SCAN+U single point with band energies, 3 runs (70 atoms, 48 k-points, bands at 40 k-points, spin-polarised): 95 s to 2.4 min each on 16 vCPUs (Intel Xeon), summing to 5.8 min.", "Together these used 13 vCPU-hours."]}}